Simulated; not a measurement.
{"formula": "TiPd4Au4", "space_group": "I4/mmm", "property": "optical response and colour of a metal", "method": {"name": "r²SCAN", "program": "dft", "known_error": "In our tests on 21 metals, its reflectance near 633 nm missed the measured one by 4 percentage points in the median, but by 19 to 28 in copper, TiN and AuAl₂, and in an earlier test by 38 in VN."}, "notes": ["The spectrum is that of independent particles, without local fields or spin–orbit coupling. The free electrons' damping isn't calculated, but taken as 0.1 eV. The transitions between bands are smeared by 0.1 eV, and their lifetimes, which would smooth peaks and dips, are left out.", "A reflectance is a flat surface's at normal incidence, and the colour is that of its mirror reflection in daylight. They and ε are means over polarisations. The film is free-standing and has that mean ε, and the sunlight is AM1.5G. The sphere is far smaller than the wavelength, and a value for a range is a mean over photon energy. The dip is the lowest clear local minimum from 390 to 750 nm, and its place is only rough.", "r²SCAN puts the filled d bands of Au too high, so any transitions from them begin too low, in a true metal by some tenths of an eV.", "The lowest plasmon is taken as the first energy at which ε₁ rises through zero with an ε₂ under 2, or under 5 if that zero is sharp."], "values": {"unscreened_plasma_energy_of_free_electrons_eV": 4.51, "least_unscreened_plasma_energy_over_polarisations_eV": 4.34, "polarisation_of_plasmon_and_onset": "along c", "lowest_plasmon_eV": null, "interband_onset_eV": null, "reflectance_percent": {"450 nm": 67, "550 nm": 63, "633 nm": 70, "650 nm": 70}, "permittivity_at_633_nm": {"ε1": -14, "ε2": 31}, "dip_in_reflectance": {"wavelength_nm": 520, "reflectance_percent": 62}, "interband_ε2": {"0.5 eV": 65, "0.75 eV": 46, "1 eV": 36, "1.25 eV": 48, "1.5 eV": 47, "2 eV": 28, "3 eV": 12, "5 eV": 5.7}, "plasmonic_quality_−ε1/ε2_at_633_nm": 0.46, "colour_CIELAB": {"L*": 84, "a*": 4, "b*": -2, "C*": 5}, "sunlight_absorbed_by_an_opaque_piece_percent": 34, "daylight_through_a_10_nm_film_percent": 16, "width_of_hyperbolic_range_eV": 0.0, "absorption_of_a_small_sphere_in_water_um2_per_um3": {"400 to 700 nm": 12, "700 to 1350 nm": 3.1}, "mean_interband_ε2_from_800_to_2500_nm": 46}, "structure": {"cell": {"a": 8.641, "c": 3.859}, "sites": [["Ti", "2a", 0, 0, 0], ["Pd", "8h", 0.3415, 0.3415, 0], ["Au", "8i", 0.3272, 0, 0]], "relaxed_in": "r²SCAN", "starting_structure": "a guess, made by putting other elements into another crystal's structure, and relaxing or resizing it with learned potentials"}, "ground_state": {"method": "r²SCAN", "program": "dft", "energy_above_hull_meV_per_atom": 0, "magnetic_order": "none"}, "notes_on_the_results": {"notes": ["The free electrons' plasma energy is 4.51 eV (4.3 across c and 4.8 along c). The plasmon is given for light polarised along c, where the crystal conducts best. That polarisation's ε₁ first rises through zero at 0.99 eV, but with an ε₂ of 28 that is too damped to count as a plasmon. That polarisation has no plasmon up to 24 eV.", "Up to 8 eV, the mean ε₂ of the transitions between bands has local peaks of 68 at 0.4 eV and 49 at 1.4 eV. For light polarised along c, the ε₂ of the transitions between bands is already over 1 at 0.3 eV, the lowest energy that is looked at, so no onset is given.", "The absorption of a small sphere of it in water has no strong, clear peak between 0.5 and 5 eV, but rises to 88 μm² per μm³ by 5 eV. The sphere's plasmon needs ε₁ near −3.5 and a small ε₂.", "From 1.34 eV to 1.72 eV, ε₁ is negative for one polarisation and positive for another, and that is the widest of several such stretches. But to count as hyperbolic it has to be larger in size than ε₂ in both, and no such range is 0.05 eV wide. Within that stretch it comes nearest at 1.55 eV, where ε is −12 + 44i across c and 13 + 49i along c."]}, "run_times": {"this_property": ["r²SCAN single point with independent-particle optics (9 atoms, 375 k-points, 151 bands, k·p interpolation between the k-points): 81 s on 4 vCPUs (AMD EPYC)."]}}